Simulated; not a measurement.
{"material": "amorphous Sb₂₁Si₁₅Te₆₄", "nominal_atomic_percent": {"Sb": 21.0, "Si": 15.0, "Te": 64.0}, "how_its_cells_were_made": "A learned potential (a NEP) cooled 6 melts of about 100 atoms (starting temperature 1200 K) at 0.7 K/ps, under 0.3 GPa, and another, PET-MAD, annealed them. VASP, in r²SCAN+rVV10 without spin, then relaxed each glass's atoms and volume at 0 K. The melts were cooled under a load, which was chosen to bring six trial glasses near their measured densities. So fast a quench leaves more disorder than a real glass has, and the composition may really crystallise or unmix.", "cell": "Number 3 of 6. One cell's values scatter about the glass's.", "atoms_in_the_cell": {"Sb": 20, "Si": 15, "Te": 62}, "structure": {"method": "A learned potential's quench, last relaxed in r²SCAN+rVV10 by our DFT code.", "cubic_cell_side_angstrom": 15.137, "positions_angstrom": {"Sb": [[2.87, 6.84, 0.7], [2.53, 5.74, 11.53], [0.7, 7.67, 2.45], [7.5, 2.47, 6.71], [14.04, 15.12, 5.6], [3.99, 14.85, 8.91], [4.8, 9.36, 12.65], [3.05, 13.68, 13.79], [11.36, 6.41, 12.07], [7.26, 13.79, 0.8], [6.9, 2.53, 2.55], [8.49, 9.83, 7.6], [12.33, 11.78, 7.23], [9.61, 9.46, 3.65], [4.01, 0.85, 2.09], [9.28, 2.55, 14.29], [7.08, 6.2, 11.61], [9.27, 15.11, 8.74], [3.66, 4.03, 6.96], [3.75, 12.0, 2.69]], "Si": [[4.85, 3.25, 10.23], [1.58, 2.63, 14.47], [13.59, 6.79, 9.34], [11.47, 14.53, 13.09], [14.82, 4.6, 6.56], [4.5, 8.36, 2.07], [6.56, 7.88, 5.1], [0.08, 11.56, 4.22], [11.99, 2.97, 6.56], [9.41, 12.42, 11.71], [1.67, 11.82, 10.81], [12.32, 8.47, 1.22], [12.89, 1.66, 14.82], [10.03, 10.26, 15.02], [1.62, 11.68, 7.23]], "Te": [[11.13, 10.01, 9.15], [5.31, 10.45, 0.85], [1.1, 4.06, 4.51], [8.51, 3.86, 4.43], [11.57, 3.66, 0.38], [7.48, 4.27, 0.39], [12.55, 5.32, 5.65], [8.37, 14.97, 6.09], [8.44, 10.5, 13.04], [3.24, 3.44, 1.06], [6.12, 1.06, 10.25], [4.68, 4.19, 12.58], [13.97, 6.72, 0.53], [6.42, 6.87, 2.77], [8.08, 12.45, 9.56], [13.22, 13.03, 3.78], [4.76, 1.68, 5.89], [1.39, 1.29, 4.76], [8.95, 14.7, 12.73], [8.68, 7.18, 6.25], [0.66, 6.4, 8.04], [5.96, 13.65, 3.33], [6.44, 7.57, 14.11], [10.14, 3.01, 8.21], [5.29, 13.15, 7.03], [5.1, 7.94, 10.28], [3.89, 10.91, 7.97], [9.86, 7.86, 0.75], [5.46, 0.6, 14.81], [12.52, 10.32, 14.58], [11.97, 14.39, 8.24], [9.19, 3.88, 11.87], [4.06, 12.82, 11.0], [12.0, 1.54, 4.48], [2.09, 0.95, 12.66], [2.46, 3.01, 9.45], [9.32, 7.42, 10.36], [1.94, 14.0, 1.45], [2.25, 8.17, 13.37], [9.85, 11.55, 5.76], [12.91, 1.31, 12.31], [14.19, 2.49, 7.83], [11.96, 7.73, 7.57], [9.65, 11.75, 1.91], [12.7, 4.67, 10.32], [4.31, 7.25, 6.11], [0.49, 4.45, 13.13], [11.95, 12.42, 11.78], [6.7, 10.38, 5.01], [12.47, 8.96, 3.67], [1.64, 9.48, 10.01], [0.68, 12.14, 13.08], [14.99, 1.93, 1.03], [0.5, 13.17, 8.96], [1.92, 13.15, 5.14], [12.04, 14.5, 0.4], [3.24, 9.02, 4.25], [13.64, 8.25, 11.36], [0.11, 9.91, 6.17], [5.96, 4.86, 8.6], [0.62, 10.52, 1.93], [8.89, 0.59, 2.09]]}}, "density": {"method": "The volume that VASP's r²SCAN+rVV10 gave after the learned potential's quench.", "known_error": "It was about 4% under the measured density in 32 chalcogenide glasses and films.", "g_per_cm3": 5.16}, "thermal_conductivity": {"method": "Calculated by the harmonic theory of Allen and Feldman, in r²SCAN+rVV10 without spin, by our plane-wave PAW DFT code. That relaxed the cell's atoms again at its volume, to 0.003 eV/Å, and found its force constants by perturbation theory, at 300 eV and Γ. They were interpolated to 4×4×4 wavevectors, with the long-ranged forces of the Born charges. A mode's diffusivity sums its couplings to the others by the heat flux, and we gave that sum's delta function a Gaussian's standard deviation of 0.31 meV, which is four spacings of the lower half of the modes. The modes have Bose–Einstein statistics, and the structure is frozen at every temperature. Anharmonicity, the long free paths of sound waves, any electrons' heat and a film's interfaces are left out.", "known_error": "It usually reads low, and it failed its check on changes. For about 35 chalcogenide glasses and films at room temperature, it gave a median of about 0.75 of the measured value, and 0.6 to 1.15 for eight in ten. Most bulk selenides read about 0.7, as did Ge₂Sb₂Te₅, the best-measured film, while one laboratory's films and two Te-rich glasses mostly read high. It followed the changes among bulk Ge–Ga–Se glasses, but among like tellurides it did worse than assuming none. Other temperatures are unchecked, and many such glasses soften or crystallise below 600 K.", "cautions": ["Some of these results are doubtful; see the notes after them."], "at_300_k_w_per_m_k": 0.118, "along_x_y_and_z_at_300_k_w_per_m_k": [0.121, 0.122, 0.112], "by_temperature_w_per_m_k": {"100 K": 0.111, "150 K": 0.115, "200 K": 0.117, "250 K": 0.118, "300 K": 0.118, "400 K": 0.119, "500 K": 0.119, "600 K": 0.119}, "notes_on_the_results": {"cautions": ["In this cell, some interpolated modes away from Γ are imaginary, and are left out."]}}, "dielectric_response": {"method": "Perturbation theory in r²SCAN+rVV10 by our DFT code, on one shifted k-point, with the ions' part from the harmonic modes at Γ. One soft mode can dominate that part in a cell.", "known_error": "These weren't checked against measurements, and defect levels in a quenched cell's gap can inflate them. In 99 chalcogenide cells the electronic constant was a median 6% above that of a method in VASP, and the static one 9%. In this cell, the program warned that the k-points may be too few for this response.", "electronic_dielectric_constant": 13.2, "static_dielectric_constant": 39.4, "mean_born_charges_e": {"Sb": 2.75, "Si": 2.1, "Te": -1.4}}, "run_times": ["r²SCAN+rVV10 relaxation, perturbation theory with a field and Allen–Feldman sums in our DFT code (97 atoms): 1,269 s on 16 vCPUs (AMD EPYC)."]}